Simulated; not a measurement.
{"material": "amorphous Al₀.₆In₀.₄O₁.₂₉N₀.₁₄ on 4H-SiC", "family": "amorphous insulators on GaN and silicon carbide", "design": {"channel": "4H-SiC", "host": "Al", "guest": "In", "share": 0.4, "nitrogen": 0.1}, "what": "one cell of amorphous Al₀.₆In₀.₄O₁.₂₉N₀.₁₄", "formula": "Al30In20N6O66", "method": "Quenched from the melt with the learned potential PET-MAD, which also gave the vibrations, and relaxed with its cell in r²SCAN (our DFT code). The gap with vibrations is from one snapshot, so its difference from the gap at rest is noisy. A gap is at Γ. It passes over one filled level for every 20 anions, and up to as many empty ones that are spread over fewer than ten atoms. The optical permittivity is from r²SCAN in VASP.", "check_against_measurements": {"summary": "Barriers for holes were compared with 18 photoemission values from three groups, mostly of simple oxides on GaN. A change of insulator within one group's values was 0.63 eV off, against 1.03 eV for predicting no change, but among the metal oxides alone it was hardly better than predicting no change. Barriers for electrons failed the same check (1.6 eV off, no better than no change), and oxynitrides, the interface's own dipole and the other properties are unchecked.", "properties": {"barrier for holes": {"bar": "missed, with an error in a change of 0.63 eV, where 0.5 was allowed and predicting no change gives 1.03", "least_change_taken_as_resolved": "0.65 eV"}}, "failed": {"barrier for electrons": "an error in a change of 1.63 eV, against a bar of 0.50 and 1.60 for predicting no change"}}, "known_limit": "Against 12 measured cases on GaN and SiC, ten of this method's conduction edges were within about 0.8 eV, as often high as low. MgO's was about 3 eV too low, and that of an oxide of Al and Ti 1.5 eV too high. So a change in the barrier for electrons between insulators was no better than predicting none.", "caveats": ["By our own rule, a cell is partly crystallised if its cations' strongest Bragg peak is over half a perfect crystal's. Glassy ones have 0.15 to 0.4 of it, and some lie between.", "The hybrid's gaps of these glasses can miss those of real films by about 2 eV either way. Silica's is 9.9 eV against a measured 8.9 (Afanas'ev and Stesmans, 2000), and MgO's barriers on GaN are 2.3 eV for holes and 0.1 for electrons, against a measured 1.2 and 2.8 (Supardan and colleagues, 2019)."], "quench_ps": 14.7, "partly_crystallised": false, "density_g_cm3": 4.428, "optical_permittivity_zz": 3.416, "gap_ev": {"r2scan": 2.128, "hse06": 3.061, "dielectric_dependent_pbe0": 4.168, "dielectric_dependent_pbe0_with_vibrations": 3.91}, "cations": {"Al": {"anions_around": 4.267, "median_bond_angstrom": 1.786}, "In": {"anions_around": 5.1, "median_bond_angstrom": 2.152}}, "largest_force_left_ev_angstrom": 0.025, "structure_from_learned_potential": {"lattice_angstrom": [[11.684, 0.0, 0.0], [0.0, 11.684, 0.0], [0.0, 0.0, 11.684]], "sites_fractional": [["Al", 0.9719, 0.68, 0.454], ["O", 0.3555, 0.8296, 0.5197], ["O", 0.0071, 0.4747, 0.9154], ["O", 0.3683, 0.0293, 0.6714], ["In", 0.3765, 0.784, 0.1495], ["Al", 0.9418, 0.7229, 0.1718], ["O", 0.1175, 0.8372, 0.8521], ["In", 0.6883, 0.7448, 0.0526], ["In", 0.9294, 0.3627, 0.408], ["Al", 0.3448, 0.9168, 0.3977], ["In", 0.7752, 0.2275, 0.2205], ["O", 0.5895, 0.7047, 0.8473], ["O", 0.7334, 0.9599, 0.73], ["O", 0.1473, 0.1638, 0.4668], ["O", 0.2865, 0.5778, 0.4823], ["Al", 0.4261, 0.3229, 0.8669], ["Al", 0.7432, 0.0143, 0.0818], ["O", 0.4273, 0.3819, 0.142], ["Al", 0.9259, 0.3722, 0.8469], ["In", 0.1791, 0.2985, 0.6016], ["N", 0.9584, 0.015, 0.829], ["In", 0.4712, 0.8519, 0.9064], ["O", 0.9827, 0.8181, 0.2821], ["O", 0.1646, 0.9341, 0.6513], ["O", 0.7928, 0.1431, 0.8977], ["O", 0.075, 0.1075, 0.0352], ["O", 0.0047, 0.7754, 0.0391], ["In", 0.7937, 0.488, 0.1336], ["O", 0.8998, 0.1775, 0.3882], ["N", 0.482, 0.0335, 0.8777], ["In", 0.7331, 0.1441, 0.4885], ["O", 0.5672, 0.1308, 0.582], ["O", 0.9895, 0.2478, 0.8918], ["Al", 0.0213, 0.0945, 0.4129], ["O", 0.7692, 0.3735, 0.8545], ["O", 0.7845, 0.3201, 0.0671], ["O", 0.1926, 0.9007, 0.388], ["O", 0.213, 0.3232, 0.0758], ["O", 0.7436, 0.9648, 0.4684], ["Al", 0.5616, 0.723, 0.7003], ["In", 0.1627, 0.231, 0.9295], ["O", 0.4067, 0.2373, 0.745], ["O", 0.0323, 0.2743, 0.2296], ["In", 0.4836, 0.5187, 0.0335], ["Al", 0.992, 0.6102, 0.9804], ["Al", 0.017, 0.1362, 0.1682], ["In", 0.4942, 0.5074, 0.5252], ["Al", 0.8234, 0.0766, 0.766], ["Al", 0.3788, 0.4765, 0.2527], ["In", 0.7197, 0.5683, 0.8556], ["O", 0.3407, 0.2665, 0.5202], ["O", 0.1941, 0.342, 0.7771], ["O", 0.2565, 0.7453, 0.694], ["O", 0.8347, 0.7456, 0.4532], ["Al", 0.1064, 0.9784, 0.7892], ["O", 0.4387, 0.1279, 0.1307], ["O", 0.6544, 0.554, 0.4584], ["Al", 0.097, 0.7446, 0.7034], ["Al", 0.5102, 0.1364, 0.9946], ["O", 0.3796, 0.0625, 0.3985], ["O", 0.9316, 0.3924, 0.6998], ["O", 0.276, 0.2362, 0.2646], ["O", 0.7709, 0.8957, 0.9941], ["Al", 0.2883, 0.1794, 0.4048], ["Al", 0.466, 0.239, 0.6043], ["O", 0.2073, 0.0846, 0.8293], ["Al", 0.9407, 0.1184, 0.9517], ["Al", 0.1662, 0.3346, 0.2169], ["O", 0.9024, 0.577, 0.5492], ["O", 0.4334, 0.8845, 0.2834], ["O", 0.5602, 0.2796, 0.9258], ["O", 0.0516, 0.603, 0.3573], ["In", 0.9085, 0.843, 0.8832], ["O", 0.1935, 0.8342, 0.1487], ["In", 0.53, 0.0586, 0.2726], ["O", 0.7712, 0.3328, 0.5001], ["Al", 0.1655, 0.7835, 0.9944], ["Al", 0.7503, 0.6189, 0.5547], ["N", 0.0817, 0.42, 0.5074], ["In", 0.1882, 0.5063, 0.8515], ["In", 0.6481, 0.387, 0.3751], ["O", 0.6507, 0.1291, 0.0528], ["O", 0.471, 0.4409, 0.3643], ["Al", 0.1106, 0.8943, 0.2588], ["O", 0.0926, 0.588, 0.7145], ["Al", 0.3487, 0.2518, 0.1207], ["Al", 0.3557, 0.1015, 0.8036], ["O", 0.0782, 0.7497, 0.5404], ["Al", 0.0036, 0.4991, 0.6279], ["N", 0.8041, 0.4021, 0.2851], ["Al", 0.107, 0.8948, 0.517], ["O", 0.4714, 0.8456, 0.7182], ["O", 0.456, 0.6368, 0.632], ["O", 0.5341, 0.8238, 0.0689], ["O", 0.9475, 0.5793, 0.1227], ["Al", 0.1645, 0.5228, 0.4102], ["O", 0.4011, 0.6053, 0.173], ["O", 0.6917, 0.9712, 0.2177], ["Al", 0.7105, 0.2588, 0.9536], ["O", 0.9456, 0.7957, 0.7096], ["O", 0.062, 0.0396, 0.272], ["O", 0.7944, 0.1764, 0.6607], ["O", 0.1468, 0.6326, 0.9667], ["In", 0.7413, 0.3544, 0.6697], ["O", 0.8608, 0.6652, 0.912], ["O", 0.7116, 0.5343, 0.684], ["O", 0.7926, 0.7368, 0.1975], ["Al", 0.3245, 0.6872, 0.5733], ["O", 0.2279, 0.4564, 0.2864], ["O", 0.5513, 0.3626, 0.6093], ["Al", 0.3231, 0.8873, 0.6604], ["O", 0.6837, 0.7436, 0.6174], ["O", 0.3812, 0.4648, 0.8927], ["O", 0.3195, 0.7924, 0.9757], ["In", 0.7895, 0.8667, 0.3261], ["O", 0.9859, 0.9756, 0.4957], ["In", 0.821, 0.8673, 0.598], ["In", 0.5614, 0.0103, 0.7087], ["N", 0.6366, 0.1965, 0.3345], ["O", 0.3561, 0.2181, 0.9562], ["N", 0.6597, 0.5623, 0.0316], ["O", 0.8752, 0.0975, 0.1121]]}, "structure_after_r2scan": {"lattice_angstrom": [[11.387, -0.017, -0.199], [-0.017, 11.867, -0.083], [-0.199, -0.083, 11.787]], "sites_fractional": [["Al", 0.967, 0.6766, 0.4569], ["O", 0.3589, 0.8289, 0.5219], ["O", 0.0072, 0.4764, 0.915], ["O", 0.3687, 0.0274, 0.6678], ["In", 0.3831, 0.7828, 0.1526], ["Al", 0.9411, 0.7269, 0.1659], ["O", 0.1205, 0.8372, 0.8513], ["In", 0.6901, 0.7398, 0.0389], ["In", 0.9277, 0.3558, 0.4057], ["Al", 0.349, 0.9176, 0.4022], ["In", 0.7635, 0.2251, 0.2132], ["O", 0.5977, 0.7086, 0.8527], ["O", 0.7355, 0.9601, 0.7238], ["O", 0.1459, 0.1656, 0.4684], ["O", 0.2868, 0.5781, 0.4848], ["Al", 0.4228, 0.3227, 0.8678], ["Al", 0.7433, 0.0117, 0.0793], ["O", 0.4301, 0.3839, 0.1483], ["Al", 0.9296, 0.3708, 0.8444], ["In", 0.1775, 0.2991, 0.6017], ["N", 0.9592, 0.0137, 0.8316], ["In", 0.4704, 0.8593, 0.9114], ["O", 0.983, 0.8256, 0.2722], ["O", 0.1624, 0.9317, 0.6517], ["O", 0.7887, 0.1422, 0.8903], ["O", 0.081, 0.1114, 0.0366], ["O", 0.0048, 0.7756, 0.0351], ["In", 0.7995, 0.4841, 0.1346], ["O", 0.8965, 0.1743, 0.3853], ["N", 0.4814, 0.0364, 0.879], ["In", 0.7322, 0.1419, 0.4849], ["O", 0.5708, 0.1364, 0.5904], ["O", 0.9881, 0.2469, 0.8926], ["Al", 0.0203, 0.0919, 0.4103], ["O", 0.7702, 0.3693, 0.851], ["O", 0.7907, 0.3182, 0.0651], ["O", 0.1931, 0.8996, 0.3899], ["O", 0.2109, 0.3235, 0.0797], ["O", 0.7339, 0.9633, 0.4627], ["Al", 0.5644, 0.7265, 0.7071], ["In", 0.1654, 0.2305, 0.9298], ["O", 0.4034, 0.2347, 0.7466], ["O", 0.0286, 0.2734, 0.2305], ["In", 0.4835, 0.5161, 0.0402], ["Al", 0.9923, 0.6122, 0.9786], ["Al", 0.0199, 0.1371, 0.1671], ["In", 0.4885, 0.5043, 0.5312], ["Al", 0.8265, 0.077, 0.7613], ["Al", 0.3765, 0.479, 0.2549], ["In", 0.7168, 0.5589, 0.8574], ["O", 0.341, 0.2689, 0.5222], ["O", 0.1939, 0.3435, 0.7773], ["O", 0.259, 0.7473, 0.6933], ["O", 0.8347, 0.7508, 0.4472], ["Al", 0.1064, 0.975, 0.7893], ["O", 0.4376, 0.1295, 0.1311], ["O", 0.6492, 0.5493, 0.4638], ["Al", 0.097, 0.7448, 0.7028], ["Al", 0.5075, 0.1408, 0.9963], ["O", 0.3783, 0.0626, 0.4], ["O", 0.9358, 0.3918, 0.6989], ["O", 0.2773, 0.2391, 0.2684], ["O", 0.7682, 0.8958, 0.9894], ["Al", 0.2887, 0.1805, 0.4062], ["Al", 0.4668, 0.2413, 0.6103], ["O", 0.206, 0.0851, 0.8269], ["Al", 0.9409, 0.1177, 0.9519], ["Al", 0.164, 0.335, 0.218], ["O", 0.899, 0.5793, 0.5517], ["O", 0.4382, 0.8857, 0.2888], ["O", 0.5608, 0.2802, 0.9274], ["O", 0.0447, 0.6021, 0.3595], ["In", 0.9044, 0.8436, 0.8781], ["O", 0.1982, 0.838, 0.1489], ["In", 0.5287, 0.0552, 0.2733], ["O", 0.769, 0.3315, 0.4989], ["Al", 0.1666, 0.7843, 0.994], ["Al", 0.7449, 0.6113, 0.5649], ["N", 0.0805, 0.4208, 0.5068], ["In", 0.1889, 0.5076, 0.8524], ["In", 0.6431, 0.3863, 0.3737], ["O", 0.6537, 0.1308, 0.0536], ["O", 0.4639, 0.4378, 0.3702], ["Al", 0.1142, 0.8988, 0.2562], ["O", 0.0939, 0.5896, 0.714], ["Al", 0.3499, 0.2541, 0.1264], ["Al", 0.3545, 0.0999, 0.7977], ["O", 0.0778, 0.7495, 0.5404], ["Al", 0.0032, 0.4983, 0.627], ["N", 0.7982, 0.3989, 0.2833], ["Al", 0.1053, 0.8918, 0.5146], ["O", 0.4747, 0.8482, 0.7242], ["O", 0.4588, 0.6373, 0.6368], ["O", 0.5393, 0.8258, 0.0721], ["O", 0.9496, 0.5838, 0.1194], ["Al", 0.161, 0.5219, 0.4105], ["O", 0.4019, 0.6049, 0.1768], ["O", 0.6968, 0.9768, 0.2155], ["Al", 0.7143, 0.2589, 0.9491], ["O", 0.9441, 0.798, 0.7069], ["O", 0.0667, 0.0426, 0.2711], ["O", 0.8078, 0.1744, 0.6545], ["O", 0.1491, 0.6348, 0.9652], ["In", 0.7419, 0.3492, 0.6671], ["O", 0.8579, 0.666, 0.908], ["O", 0.7138, 0.5284, 0.688], ["O", 0.7895, 0.7382, 0.1907], ["Al", 0.3258, 0.689, 0.5745], ["O", 0.223, 0.4584, 0.2865], ["O", 0.5485, 0.3657, 0.6216], ["Al", 0.324, 0.8862, 0.6609], ["O", 0.6858, 0.7387, 0.6219], ["O", 0.38, 0.4632, 0.8953], ["O", 0.323, 0.7906, 0.9785], ["In", 0.7911, 0.8675, 0.3209], ["O", 0.9841, 0.9743, 0.4888], ["In", 0.8154, 0.8659, 0.5907], ["In", 0.5619, 0.0129, 0.7116], ["N", 0.6309, 0.1963, 0.3334], ["O", 0.3566, 0.2233, 0.9601], ["N", 0.6615, 0.5573, 0.03], ["O", 0.8775, 0.0961, 0.1055]]}, "run_times": ["r²SCAN and HSE06 on the channel's crystal in our DFT code (8 atoms): 8 s on 16 vCPUs (Intel Xeon).", "melt, quench and vibrations of the glass with PET-MAD, 6 runs (122 atoms): 2,618 to 3,286 s each on 4 vCPUs (AMD EPYC).", "r²SCAN relaxation of the glass in our DFT code, 6 runs (122 atoms): 115 to 211 s each on 16 vCPUs (AMD EPYC, Intel Xeon).", "levels of the glass in our DFT code, once with HSE06 and twice with dielectric-dependent PBE0, 6 runs (122 atoms): 217 to 727 s each on 16 vCPUs (AMD EPYC, Intel Xeon).", "melt and quench of the insulator on the channel with PET-MAD, 10 runs (296 atoms): 1,375 to 2,156 s each on 16 vCPUs (AMD EPYC).", "r²SCAN relaxation of the stack in our DFT code, 10 runs (392 atoms): 170 to 705 s each on 16 vCPUs (AMD EPYC, Intel Xeon)."]}